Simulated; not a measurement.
{"formula": "BaWO4", "space_group": "I4_1/a", "property": "point defect", "of": {"defect": "Nb on W's site"}, "method": {"name": "HSE06 supercell at one k-point, with the atoms held where r²SCAN left them after a search in PBEsol, and corrected for its size", "program": "VASP 6.6.1, with our DFT code for the band gap and the permittivities, and pydefect 0.10.1 for the correction", "known_error": "Only two deep acceptors' levels were checked, which were 0.06 and 0.13 eV deeper than measured; it binds localised holes less deeply than our study in r²SCAN, by up to 2 eV in the widest gaps."}, "notes": ["Charges from +3 to −1 were calculated, in a supercell of 60 atoms whose images lie 10.9 Å apart. There, at one mean-value k-point, away from Γ, VASP relaxed 17 defect structures with PBEsol, and then, with r²SCAN, the best at each charge that the defect held. A relaxation stops, often at its first step in the second functional, once it is predicted to gain under 4 meV more in the first or 8 meV in the second, and that gain is counted. One that runs out of steps may have up to 50 meV left. The size correction (after Kumagai and Oba) uses a static permittivity of 7.6 to 9.2 by axis.", "Where Nb has a partly filled d or f shell, its levels are less sure, since its structures and spins are r²SCAN's, and a hybrid too can misplace such a shell.", "This Nb has no valence electron left to give once the defect's charge is −1, so at +1 the further holes are on the host's atoms, some of which may have formed a new bond. Only the nearest neighbours are listed, so longer bonds may be left out.", "In such a compound of W, HSE06's gap may be too wide as well as too narrow, and the levels' depths err with it.", "The remaining notes are on the crystal's structure and ground state.", "In a wide-gap oxide of Ti, V, Nb, Ta, Mo or W, the gap in r²SCAN is typically 0 to 15% below the measured edge of absorption, by our tests."], "caution": "Some of these results are doubtful; see the notes after them.", "values": {"host_band_gap_eV": 6.32, "stable_charges": [2, 1, -1], "transition_levels": [{"charges": "+2/+1", "above_valence_band_eV": 0.78, "below_conduction_band_eV": 5.53}, {"charges": "+1/-1", "above_valence_band_eV": 1.61, "below_conduction_band_eV": 4.71}]}, "structure": {"origin_choice": 2, "cell": {"a": 5.643, "c": 12.684}, "sites": [["Ba", "4a", 0, 0.25, 0.125], ["W", "4b", 0, 0.25, 0.625], ["O", "16f", 0.125, 0.0196, 0.7036]], "relaxed_in": "r²SCAN", "starting_structure": "a calculated one from the Materials Project"}, "ground_state": {"method": "r²SCAN", "program": "our DFT code", "energy_above_hull_meV_per_atom": 0, "magnetic_order": "none"}, "notes_on_the_results": {"notes": ["VASP then ran HSE06 on five of the defect's structures and on the perfect cell, with the atoms held. Those are the states that were stable in r²SCAN or might become so, and the hybrid hasn't tested any other charge. The valence-band top is the perfect cell's highest level, moved by r²SCAN's step from its k-point to the true top, and the gap of 6.3 eV is HSE06's by our DFT code. These values leave out spin–orbit coupling, which narrows the ground state's gap by 0.05 eV.", "As the Fermi level rises through the gap, the defect's charge goes from +2 to +1, then −1. (+2/+1) lies 0.78 eV above the valence-band top and 5.53 eV below the conduction-band bottom. (+1/−1) lies 1.61 eV above the valence-band top and 4.71 eV below the conduction-band bottom. It takes more than one electron at once (negative U), and there the charge 0 lies 0.15 eV higher.", "Counting from the valence-band top, the study from r²SCAN's energies, in the same gap, has (+2/+1) at 0.80 eV; (+1/0) unsettled at 1.09 eV; (0/−1) at 1.88 eV. That study's energy at a charge of 0 isn't plain r²SCAN's, whose self-interaction tends to spread a carrier. The trapped hole's energy is taken from its orbital, as calculated in the same structure without that carrier.", "At a charge of −1, it has 4 O at 1.87 Å, where W had 4 O at 1.78 Å. At a charge of +1, it has 5 O at 1.82 to 2.16 Å, where W had 4 O at 1.78 Å, and lies 0.6 Å off the site, and 3 O atoms have moved 0.7 to 0.8 Å off their sites. At a charge of +2, with one unpaired electron and 90% of the atoms' spin on two O, it has 5 O at 1.79 to 2.14 Å, where W had 4 O at 1.78 Å, and lies 0.7 Å off the site, and 3 O atoms have moved 1.0 to 1.2 Å off their sites.", "At a charge of +2, HSE06 leaves a force of 2.0 eV/Å, net of any in the perfect cell, on an atom, so that state might gain up to some tenths of an eV by relaxing. With self-interaction taken out, the study in r²SCAN traps a hole 1.88 eV from the valence-band top, at a charge of 0. Methods can differ by half an eV or more on such a carrier, even on one structure."]}, "run_times": {"this_property": ["Our DFT code, r²SCAN single point (12 atoms, 4×4×4 k-mesh): 6 s on 4 vCPUs (AMD EPYC).", "Our DFT code, HSE06 single point with band energies (12 atoms, 32 k-points, bands at 3 k-points): 44 s on 16 vCPUs (AMD EPYC).", "Our DFT code, r²SCAN single point with band energies (12 atoms, 5×5×5 k-mesh, bands at 4 k-points): 7 s on 4 vCPUs (AMD EPYC).", "Our DFT code, r²SCAN DFPT Γ-point phonons, permittivity and Born charges with their ground state (12 atoms, 4×4×4 k-mesh, further k-points of its own for the field's response): 21 s on 16 vCPUs (AMD EPYC).", "pydefect, finite-size charge corrections, 26 runs: 2 to 4 s each on 4 vCPUs (AMD EPYC), summing to 71 s.", "Its runs, timed or not, include those on the perfect crystal, and the semilocal search for the defect's structures."]}}